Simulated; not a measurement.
{"formula": "Ba2RhIrIn4", "space_group": "Amm2", "property": "electric field gradients and quadrupole couplings", "method": {"name": "r²SCAN", "program": "dft", "known_error": "These runs use's own PAW data, which differ from the ground state's."}, "notes": ["The gradients are for atoms at rest. Vzz is the tensor's principal value of largest size. A coupling is the size of eQVzz/h, for the isotope's tabulated quadrupole moment Q (Stone, IAEA, INDC(NDS)-0833, 2021). A site's number counts its element's sites in the structure's order.", "Spin–orbit coupling is left out, which can move the gradients at and beside Ir and In. In our tests it moved some heavy elements' by next to nothing, and Bi's in Bi₂Se₃ by over half."], "caution": "Some of these results are doubtful; see the notes after them.", "structure": {"cell": {"a": 8.055, "b": 4.493, "c": 11.617}, "sites": [["Ba", "2a", 0, 0, 0], ["Ba", "2b", 0.5, 0, 0.0999], ["Rh", "2a", 0, 0, 0.2643], ["Ir", "2b", 0.5, 0, 0.8317], ["In", "4c", 0.1939, 0, 0.717], ["In", "4c", 0.3049, 0, 0.3806]], "relaxed_in": "r²SCAN", "starting_structure": "a calculated one from the Open Quantum Materials Database"}, "values": {"sites": {"Ba1": {"Vzz_1e21_V_per_m2": 8.17, "asymmetry": 0.56, "isotope": "137Ba", "quadrupole_coupling_size_MHz": 46.6, "highest_NQR_line_MHz": 24.5}, "Ba2": {"Vzz_1e21_V_per_m2": 9.78, "asymmetry": 0.9, "isotope": "137Ba", "quadrupole_coupling_size_MHz": 55.8, "highest_NQR_line_MHz": 31.4}, "Rh": {"Vzz_1e21_V_per_m2": 7.95, "asymmetry": 0.17}, "Ir": {"Vzz_1e21_V_per_m2": 22.0, "asymmetry": 0.15, "Vzz_axis": "along c (towards a neighbouring Ba)", "isotope": "191Ir", "quadrupole_coupling_size_MHz": 434, "highest_NQR_line_MHz": 218}, "In1": {"Vzz_1e21_V_per_m2": 11.0, "asymmetry": 0.15, "isotope": "115In", "quadrupole_coupling_size_MHz": 205, "highest_NQR_line_MHz": 34.1}, "In2": {"Vzz_1e21_V_per_m2": 10.7, "asymmetry": 0.17, "isotope": "115In", "quadrupole_coupling_size_MHz": 200, "highest_NQR_line_MHz": 33.3}}}, "ground_state": {"method": "r²SCAN", "program": "dft", "energy_above_hull_meV_per_atom": 19, "magnetic_order": "none"}, "notes_on_the_results": {"notes": ["By Löwdin's projections in the DFT code, Ir's d orbitals hold 8.27 electrons, and dxy + dx²−y² − (dxz + dyz)/2 − dz² is −0.12, with z along the axis of Vzz. These counts move charge from anions to cations, so they compare only between sites with like neighbours, and to about 0.03 electron. A positive imbalance makes Vzz more positive, but uneven p orbitals, which aren't counted, often outweigh it.", "The gradient at Ir is less sure than the known error says.", "At Ba1, Ba2, Rh, In1 and In2, a coarser mesh of k-points may change the gradient by up to a quarter, or by 0.04 × 10²¹ V/m² where it is small.", "Where the asymmetry is near 1, Vzz's sign and axis say little."]}, "run_times": {"this_property": ["r²SCAN single point with electric field gradients (8 atoms, 1,944 k-points): 3.2 min on 4 vCPUs (Intel Xeon).", "r²SCAN single point with electric field gradients on a coarser k-mesh as a check (8 atoms, 864 k-points): 83 s on 4 vCPUs (Intel Xeon).", "r²SCAN single point (8 atoms, 480 k-points): 56 s on 4 vCPUs (AMD EPYC).", "Together these used 22 vCPU-minutes."]}}